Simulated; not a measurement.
{"formula": "C18H20N4O8", "space_group": "P-1", "property": "effective masses", "method": {"name": "r²SCAN+rVV10 without spin–orbit coupling or phonons, as the bare bands' conductivity masses, averaged over each edge's carriers at 300 K", "program": "The DFT code and BoltzTraP2 26.3.1"}, "notes": ["A carrier's mass is the harmonic mean over directions.", "The distance to the next band is the least at one k-point, among the states within 0.1 eV of the edge.", "Values are capped at 50 mₑ. A heavier mass is only rough, and the interpolation's noise can make it far too light.", "Coordinates of k are in the reciprocal axes of the conventional cell.", "The remaining notes are on the crystal's structure and ground state.", "In a crystal of molecules, the gap in r²SCAN+rVV10 was typically 35 to 45% narrower than by G₀W₀ in our tests."], "caution": "Some of these results are doubtful; see the notes after them.", "structure": {"cell": {"a": 3.592, "b": 9.608, "c": 13.049, "alpha": 93.01, "beta": 91.54, "gamma": 90.35}, "sites": [["C", "2i", -0.012, 0.1907, 0.2275], ["C", "2i", 0.0778, 0.0556, 0.1889], ["C", "2i", 0.1334, 0.0363, 0.6566], ["C", "2i", 0.1578, 0.792, 0.677], ["C", "2i", 0.2161, 0.9064, 0.6161], ["C", "2i", 0.3107, 0.5804, 0.3782], ["C", "2i", 0.3263, 0.668, 0.0715], ["C", "2i", 0.3936, 0.4813, 0.4589], ["C", "2i", 0.4399, 0.5215, 0.046], ["H", "2i", 0.0345, 0.2776, 0.1798], ["H", "2i", 0.0671, 0.8476, 0.2181], ["H", "2i", 0.1745, 0.1318, 0.6181], ["H", "2i", 0.2279, 0.6878, 0.6488], ["H", "2i", 0.1554, 0.5891, 0.2353], ["H", "2i", 0.2756, 0.9302, 0.0694], ["H", "2i", 0.3262, 0.8923, 0.5399], ["H", "2i", 0.2849, 0.3758, 0.4488], ["H", "2i", 0.2953, 0.1124, 0.0565], ["H", "2i", 0.4177, 0.4477, 0.1059], ["O", "2i", 0.163, 0.6901, 0.1568], ["O", "2i", 0.166, 0.5184, 0.2938], ["O", "2i", 0.3744, 0.7054, 0.3899], ["O", "2i", 0.3856, 0.7611, 0.0107], ["N", "2i", 0.0055, 0.9471, 0.2482], ["N", "2i", 0.2314, 0.0301, 0.0987]], "relaxed_in": "r²SCAN+rVV10", "starting_structure": "a measured one from the Crystallography Open Database"}, "values": {"electron_mass_mₑ": 3.2, "electron_masses_by_direction_mₑ": {"along a": 1.1, "at 2° from b": "over 50", "at 2° from the normal to the ab plane": "over 50"}, "electron_density_of_states_mass_mₑ": 6.0, "effective_density_of_conduction_states_at_300_K_per_cm3": 3.6e+20, "conduction_bottom_at": "zone-boundary point k = (0, 0.5, 0)", "distance_to_the_next_conduction_band_eV": 0.67, "hole_mass_mₑ": 5.2, "hole_masses_by_direction_mₑ": {"along c": 1.9, "normal to the bc plane": 14, "normal to the ac plane": "over 50"}, "hole_density_of_states_mass_mₑ": 9.9, "effective_density_of_valence_states_at_300_K_per_cm3": 7.8e+20, "valence_top_at": "near k = (0.24, 0.16, 0.09)", "distance_to_the_next_valence_band_eV": 0.16}, "ground_state": {"method": "r²SCAN+rVV10", "program": "dft", "energy_above_hull_meV_per_atom": 185, "magnetic_order": "none"}, "notes_on_the_results": {"notes": ["Electrons, whose edge lies at the zone-boundary point k = (0, 0.5, 0): 1.05 mₑ along a, 1100 at 2° from b and 13000 at 2° from the normal to the ab plane, with a harmonic mean of 3.16. Their density-of-states mass, with all bands and valleys, is 5.95 mₑ. At the edge's own wavevector, the next band lies 0.74 eV higher. Among the states within 0.1 eV of the edge, that vertical distance falls to about 0.67 eV.", "Holes, whose edge lies at a point near k = (0.24, 0.16, 0.09): 1.95 mₑ along c, 14.5 normal to the bc plane and 1300 normal to the ac plane, with a harmonic mean of 5.16. Their density-of-states mass, with all bands and valleys, is 9.85 mₑ. At the edge's own wavevector, the next band lies 0.36 eV lower. Among the states within 0.1 eV of the edge, that vertical distance falls to about 0.16 eV.", "HSE06 puts the conduction bottom at Γ, so the electrons' masses may differ from these.", "The remaining notes are on the crystal's structure and ground state.", "Its volume ends 8% smaller than in the measured structure from which it began. The calculation leaves out thermal and zero-point expansion."], "on_the_method": {"known_error": "We have no test on crystals of molecules or on bands as narrow as its electrons' and holes', whose masses depend strongly on the functional, and whose real carriers often hop as small polarons."}}, "run_times": {"this_property": ["r²SCAN+rVV10 single point with band energies, 6 runs (50 atoms, 24 k-points): from 9 s (bands at 1 k-point) to 98 s (bands at 262 k-points) on 16 vCPUs, summing to 4.9 min.", "BoltzTraP2, band interpolation and Boltzmann transport (50 atoms, 3 bands, 588 irreducible k-points): 6 s on 4 vCPUs (Intel Xeon).", "Together these used 78 vCPU-minutes."]}}